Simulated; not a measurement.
{"formula": "Rb3Ta2AsS11", "space_group": "Cc", "property": "relaxed structure and ground state", "method": {"name": "r²SCAN0", "program": "dft", "in_general": "The crystal is relaxed with density functional theory in a plane-wave PAW code, using r²SCAN0, a hybrid of r²SCAN with a quarter of exact exchange, with spin. DFT starts from a learned potential's guess (PET-MAD or PET-OMat) where that lies near the starting structure, and from the starting structure too where the guess goes far. A few collinear magnetic orders are tried wherever a moment survives, and the relaxation keeps the starting symmetry unless such an order lowers it. All this is at 0 K, for perfectly ordered crystals, without zero-point energy, spin–orbit coupling, a Hubbard U or long-range dispersion forces. Here r²SCAN relaxes each crystal first and searches its magnetic orders. r²SCAN0 then relaxes it again on a coarser k-mesh, and its energy is corrected to the usual mesh by the change that r²SCAN shows between the two. In HSE06, where we tested it, that leaves an error of about 2 meV per atom in an insulator, and up to 20 in a metal. Where both functionals give a crystal no moments and a gap of over 0.15 eV, and r²SCAN shows that the coarser mesh displaces its structure, that is corrected in the same way.", "caveats": ["Here k is in the reciprocal axes of the conventional cell. r²SCAN0 is meant for wide gaps. In our tests, those that it put under 5 eV were 0.8 eV too wide on average."]}, "values": {"volume_Å3_per_atom": 27.03, "density_g_per_cm3": 3.78, "formation_energy_eV_per_atom": -1.038, "band_gap_eV": 3.74, "least_direct_gap_eV": 3.81, "magnetic_order": "none"}, "structure": {"cell": {"a": 14.561, "b": 13.12, "c": 9.731, "beta": 98.68}, "sites": [["Rb", "4a", 0, 0.0654, 0], ["Rb", "4a", 0.1207, 0.4152, 0.7587], ["Rb", "4a", 0.2509, 0.0729, 0.6636], ["Ta", "4a", 0.1999, 0.2299, 0.2777], ["Ta", "4a", 0.3884, 0.2923, 0.0959], ["As", "4a", 0.4662, 0.1568, 0.8371], ["S", "4a", 0.0319, 0.1653, 0.6833], ["S", "4a", 0.0995, 0.2998, 0.0762], ["S", "4a", 0.1173, 0.3413, 0.4257], ["S", "4a", 0.1355, 0.085, 0.3294], ["S", "4a", 0.2056, 0.2078, 0.0278], ["S", "4a", 0.301, 0.4492, 0.037], ["S", "4a", 0.3047, 0.4025, 0.2383], ["S", "4a", 0.3282, 0.2531, 0.4701], ["S", "4a", 0.3654, 0.1725, 0.3056], ["S", "4a", 0.4035, 0.3104, 0.8467], ["S", "4a", 0.4078, 0.108, 0.0292]], "relaxed_in": "r²SCAN0", "starting_structure": "a measured one from the Crystallography Open Database", "before_relaxation": {"space_group": "Cc", "cell": {"a": 14.44, "b": 12.801, "c": 9.569, "beta": 99.29}, "sites": [["Rb", "4a", 0, 0.0663, 0], ["Rb", "4a", 0.1193, 0.4194, 0.7569], ["Rb", "4a", 0.2507, 0.0773, 0.6703], ["Ta", "4a", 0.2014, 0.2295, 0.277], ["Ta", "4a", 0.3872, 0.2915, 0.0916], ["As", "4a", 0.4683, 0.1561, 0.8298], ["S", "4a", 0.0332, 0.1669, 0.6801], ["S", "4a", 0.0978, 0.3037, 0.073], ["S", "4a", 0.1197, 0.3425, 0.4296], ["S", "4a", 0.1335, 0.0831, 0.33], ["S", "4a", 0.2045, 0.2077, 0.0213], ["S", "4a", 0.3, 0.4543, 0.0349], ["S", "4a", 0.306, 0.4042, 0.241], ["S", "4a", 0.3334, 0.2501, 0.4741], ["S", "4a", 0.3675, 0.1667, 0.303], ["S", "4a", 0.4019, 0.3134, 0.838], ["S", "4a", 0.4046, 0.1026, 0.0206]]}}, "measured": ["Measured at 100 K: a = 14.440 Å, b = 12.801 Å, c = 9.569 Å and β = 99.29° (Bera et al., Journal of the American Chemical Society, 2008; COD 4101694). The relaxed volume is 5.3% larger. In the measured cell, the relaxed fractional coordinates put every atom within 0.11 Å of its measured place."], "notes_on_the_results": {"notes": ["Relaxed Rb₃Ta₂AsS₁₁: space group Cc, 34 atoms in the primitive cell, 27.03 Å³ per atom, 3.78 g/cm³", "Neighbours: Rb1 has 10 S at 3.34 to 3.84 Å [2 more S at 4.18 to 4.26 Å]. Rb2 has 11 S at 3.38 to 4.13 Å and 1 As at 4.03 Å [1 more S at 4.30 Å]. Rb3 has 10 S at 3.25 to 4.10 Å and 1 As at 3.51 Å [1 more S at 4.29 Å]. Ta1 has 7 S at 2.21 to 2.79 Å [distorted TaS₇ pentagonal bipyramid]. Ta2 has 7 S at 2.20 to 2.87 Å [distorted TaS₇ pentagonal bipyramid]. As has 3 S (1 at 2.22, 1 at 2.24 and 1 at 2.26 Å) and 2 Rb at 3.51 and 4.03 Å. S1 and S4 have 1 Ta at 2.20 to 2.21 Å and 4 Rb at 3.25 to 3.56 Å. S2 and S6 have 1 S at 2.05 to 2.07 Å, 1 Ta at 2.44 Å (S–S–Ta 65 to 66°) and 3 Rb (2 at 3.34 to 3.50 and 1 at 4.05 to 4.13 Å). S3 has 1 As at 2.24 Å, 1 Ta at 2.49 Å (As–S–Ta 108°) and 2 Rb at 3.38 and 3.59 Å. S5 has 1 S at 2.07 Å, 2 Ta at 2.46 and 2.87 Å and 4 Rb at 3.50 to 4.10 Å. S7 has 1 S at 2.05 Å, 2 Ta at 2.45 and 2.79 Å and 2 Rb at 3.54 and 3.62 Å. S8 has 1 S at 2.06 Å, 1 Ta at 2.46 Å (S–S–Ta 67°) and 2 Rb at 3.32 and 3.43 Å. S9 has 1 S at 2.06 Å, 2 Ta at 2.50 and 2.64 Å and 2 Rb at 3.79 and 3.98 Å. S10 has 1 As at 2.22 Å, 1 Ta at 2.48 Å (As–S–Ta 93°) and 1 Rb at 3.84 Å. S11 has 1 As at 2.26 Å, 1 Ta at 2.53 Å (As–S–Ta 91°) and 3 Rb (1 at 3.55, 1 at 3.67 and 1 at 3.95 Å). The shortest Ta–Ta distance is 3.58 Å.", "Formation energy: −1.038 eV per atom, from bcc Rb (space group Im-3m), bcc Ta (space group Im-3m), grey As (space group R-3m) and orthorhombic S₈ (space group Fddd).", "Magnetism: no moments.", "r²SCAN had relaxed the crystal to 27.15 Å³ per atom.", "Band gap (r²SCAN0): 3.74 eV, indirect, from Γ to a point near k = (0.87, 0, −0.57). The least direct gap is 3.81 eV, at a point near k = (0.18, 0.73, −0.33). On this structure r²SCAN's gap is 2.20 eV, and its least direct gap is 2.27 eV. Here k is in the reciprocal axes of the conventional cell. r²SCAN0 is meant for wide gaps. In our tests, those that it put under 5 eV were 0.8 eV too wide on average."]}, "run_times": {"this_calculation": ["The learned potential PET-MAD, first guess at the structure, which DFT may not use (34 atoms): 19 s on 4 vCPUs (AMD EPYC).", "r²SCAN single point, 3 runs (34 atoms): from 16 s (12 k-points, spin-polarised) to 21 s (48 k-points) on 16 vCPUs (AMD EPYC), summing to 57 s.", "r²SCAN single point (34 atoms, 9 k-points): 24 s on 4 vCPUs (AMD EPYC).", "r²SCAN relaxation (34 atoms, 12 k-points, 8 steps): 27 s on 16 vCPUs (AMD EPYC).", "r²SCAN0 relaxation (34 atoms, 9 k-points, 9 steps): 92 s on 32 vCPUs (AMD EPYC).", "r²SCAN single point with band energies, 3 runs (34 atoms, 12 k-points): from 34 s (bands at 45 k-points) to 43 s (bands at 48 k-points) on 16 vCPUs (AMD EPYC), summing to 1.9 min.", "r²SCAN0 single point with band energies (34 atoms, 8 k-points, bands at 2 k-points): 55 s on 32 vCPUs (AMD EPYC).", "Together these used 2.2 vCPU-hours."]}}